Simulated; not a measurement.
{"formula": "Ca3GaAlGe2", "space_group": "Imm2", "property": "relaxed structure and formation energy", "method": {"name": "r²SCAN", "program": "dft", "known_error": "On alloys and other crystals with few anions or none in our tests, it missed measured formation enthalpies by 0.05 eV per atom and volumes by 1.5% on average. Its competing phases and elements may have used any of our builds. Put on one zero, their energies agreed within 0.13 meV per atom in nine of ten, but about one magnetic run in fifty ended in another state."}, "notes": ["A learned potential took the relaxation's first steps, and DFT finished it. No distortion of lower symmetry was looked for, except any that an order of spins or orbitals brings, so the crystal may be unstable against one.", "The hull is built from a list of measured and predicted phases of these elements, in the same method. Most of those were relaxed by a learned potential and then loosely by DFT, which in a few left the potential's cell as it was.", "The states at the Fermi level are averaged over about 0.1 eV.", "A label such as Ca1 counts that element's sites, in the structure's order.", "Our list of phases has no other structure of this formula, so none was compared."], "structure": {"cell": {"a": 4.092, "b": 4.54, "c": 18.354}, "sites": [["Ca", "2a", 0, 0, 0], ["Ca", "2a", 0, 0, 0.3693], ["Ca", "2b", 0, 0.5, 0.6803], ["Ga", "2b", 0, 0.5, 0.1171], ["Al", "2b", 0, 0.5, 0.2505], ["Ge", "2a", 0, 0, 0.5385], ["Ge", "2a", 0, 0, 0.8284]], "relaxed_in": "r²SCAN", "before_relaxation": {"source": "a calculated one from the Open Quantum Materials Database", "space_group": "Imm2", "cell": {"a": 4.109, "b": 4.54, "c": 18.485}, "sites": [["Ca", "2a", 0, 0, 0], ["Ca", "2a", 0, 0, 0.3693], ["Ca", "2b", 0, 0.5, 0.6818], ["Ga", "2b", 0, 0.5, 0.1172], ["Al", "2b", 0, 0.5, 0.2507], ["Ge", "2a", 0, 0, 0.5374], ["Ge", "2a", 0, 0, 0.8293]]}}, "values": {"formation_energy_eV_per_atom": -0.662, "energy_above_hull_meV_per_atom": 0, "cohesive_energy_eV_per_atom": 3.58, "band_gap_eV": 0.0, "states_at_fermi_level_per_eV_per_atom": 0.24, "unenhanced_sommerfeld_coefficient_mJ_per_K2_per_mol_of_atoms": 0.57, "density_g_per_cm3": 3.53, "volume_Å3_per_atom": 24.35, "magnetic_order": "none", "dimensions_of_bonding": 3, "is_polar": true, "nearest_neighbours_Å": {"Ga–Al": 2.45, "Al–Ge": 2.5, "Ga–Ge": 2.5, "Ca–Ge": 3.11, "Ca–Ga": 3.13}, "neighbours": {"Ca1": "2 Ga at 3.13 Å, 5 Ge (4 at 3.14 and 1 at 3.15 Å) and 6 Ca (4 at 3.88 and 2 at 3.89 Å)", "Ca2": "5 Ge (1 at 3.11 and 4 at 3.15 Å), 2 Al at 3.15 Å and 4 Ca at 3.88 Å", "Ca3": "4 Ga at 3.27 Å, 4 Al at 3.32 Å, 4 Ge (2 at 3.45 and 2 at 3.54 Å) and 2 Ca at 3.89 Å", "Ga": "1 Al at 2.45 Å, 2 Ge at 2.50 Å and 6 Ca (2 at 3.13 and 4 at 3.27 Å)", "Al": "1 Ga at 2.45 Å, 2 Ge at 2.50 Å and 6 Ca (2 at 3.15 and 4 at 3.32 Å)", "Ge1": "2 Ga at 2.50 Å (110° apart) and 7 Ca (1 at 3.11, 4 at 3.14 and 2 at 3.45 Å)", "Ge2": "2 Al at 2.50 Å (110° apart) and 7 Ca (5 at 3.15 and 2 at 3.54 Å)"}, "lowest_mixture_of_other_formulas": [{"formula": "Ca3Al2Ge2", "space_group": "Immm", "share_of_atoms": 0.5, "formation_energy_eV_per_atom": -0.608, "structure_is_from": "the Materials Project"}, {"formula": "Ca3Ga2Ge2", "space_group": "Immm", "share_of_atoms": 0.5, "formation_energy_eV_per_atom": -0.706, "structure_is_by_analogy": true}], "energy_above_that_mixture_meV_per_atom": -5}, "notes_on_the_results": {"notes": ["The formation energy is relative to fcc Ca, α-Ga, fcc Al and diamond Ge.", "No moments survive from a start with parallel spins.", "Its electrons could fill whole bands, but these overlap the next by at least 1.58 eV."]}, "run_times": {"relaxation_and_ground_state": ["The learned potential PET-MAD, first guess at the structure, which DFT may not use (7 atoms): 17 s on 4 vCPUs (AMD EPYC).", "r²SCAN single point, 4 runs (7 atoms): from 14 s (240 k-points, light settings) to 26 s (512 k-points) on 4 vCPUs (AMD EPYC), summing to 78 s.", "r²SCAN relaxation (7 atoms, 243 k-points, 5 steps): 10 s on 16 vCPUs (AMD EPYC).", "r²SCAN single point with band energies (7 atoms, 320 k-points, bands at 239 k-points): 16 s on 16 vCPUs (AMD EPYC).", "Together these used 13 vCPU-minutes."]}}